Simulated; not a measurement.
{"formula": "As2S3", "space_group": "C2/m", "property": "Seebeck coefficient against doping and temperature", "of": {"carriers": "electrons"}, "method": {"name": "Boltzmann equation at a constant relaxation time, on r²SCAN's bands with spin–orbit coupling and without rVV10", "program": "The DFT code and BoltzTraP2 26.3.1", "known_error": "In our tests on 18 doped crystals with gaps under 1 eV in r²SCAN, it missed 76 measured coefficients by 24 μV/K in the median, and nine in ten by under 100. Our checks add no k-points between the lines that a note describes, so a value can occasionally be off by several times what they show, above all where many bands cross near an edge, as in a supercell."}, "notes": ["Each mass is that of one parabolic band with as many electrons and the same conductivity or Seebeck coefficient. Those are of the electrons alone, and count the undoped crystal's own among them.", "While one sign of carrier conducts, the coefficient depends on how the relaxation time changes with energy, and not on its length. The second set of values has scattering in proportion to the density of states, which in doped crystals missed measurements by more, nearly always falling short, and sometimes had the wrong sign.", "The highest power factor is sought among the dopings of 10¹⁷ to 10²¹ per cm³ that give the coefficient the carriers' own sign, and leave the Fermi level within 0.5 eV of the gap.", "Doping only moves the Fermi level in the static crystal's bands, which is crude at 10²¹ per cm³. Phonon drag and polarons are left out, and whether the crystal can be so doped or so heated isn't calculated."], "caution": "Some of these results are doubtful; see the notes after them.", "values": {"net_doping_per_cm3": [1e+18, 1e+19, 1e+20, 1e+21], "seebeck_coefficient_microvolt_per_K": {"300 K": [-561, -364, -178, -29], "600 K": [-637, -439, -243, -57], "900 K": [-499, -471, -276, -83]}, "seebeck_coefficient_with_scattering_by_density_of_states_microvolt_per_K": {"300 K": [-494, -302, -144, -38], "600 K": [-612, -415, -228, -59], "900 K": [-577, -461, -268, -71]}, "seebeck_coefficient_by_axis_microvolt_per_K": {"best conducting": {"300 K": [-566, -369, -182, -28], "600 K": [-639, -441, -244, -54], "900 K": [-530, -470, -275, -76]}, "second": {"300 K": [-530, -334, -153, -45], "600 K": [-631, -434, -248, -85], "900 K": [-383, -493, -306, -124]}, "third": {"300 K": [-545, -350, -164, 8], "600 K": [-612, -414, -210, -32], "900 K": [-219, -429, -240, -111]}}, "conductivity_over_relaxation_time_1e18_per_ohm_m_s": {"300 K": [0.061, 0.6, 5.9, 53], "600 K": [0.057, 0.57, 5.7, 52], "900 K": [0.085, 0.55, 5.5, 50]}, "conductivity_over_relaxation_time_by_axis_1e18_per_ohm_m_s": {"best conducting": {"300 K": [0.15, 1.5, 15, 140], "600 K": [0.15, 1.5, 15, 130], "900 K": [0.22, 1.4, 14, 130]}, "second": {"300 K": [0.019, 0.19, 1.6, 17], "600 K": [0.015, 0.15, 1.5, 18], "900 K": [0.026, 0.15, 1.5, 18]}, "third": {"300 K": [0.01, 0.099, 0.9, 2.7], "600 K": [0.0084, 0.083, 0.77, 3.0], "900 K": [0.013, 0.07, 0.64, 3.5]}}, "undoped_seebeck_coefficient_microvolt_per_K": {"600 K": -330, "900 K": -287}, "undoped_seebeck_coefficient_with_scattering_by_density_of_states_microvolt_per_K": {"600 K": -616, "900 K": -510}, "undoped_seebeck_coefficient_by_axis_microvolt_per_K": {"best conducting": {"600 K": -447, "900 K": -362}, "second": {"600 K": 81, "900 K": -42}, "third": {"600 K": 207, "900 K": 155}}, "undoped_conductivity_over_relaxation_time_1e18_per_ohm_m_s": {"600 K": 0.0014, "900 K": 0.057}, "undoped_conductivity_over_relaxation_time_by_axis_1e18_per_ohm_m_s": {"best conducting": {"600 K": 0.0032, "900 K": 0.14}, "second": {"600 K": 0.0005, "900 K": 0.021}, "third": {"600 K": 0.00032, "900 K": 0.012}}, "undoped_carriers_of_each_sign_per_cm3": {"600 K": 1.6e+16, "900 K": 7.4e+17}, "fermi_level_above_the_conduction_band_bottom_eV": {"300 K": [-0.1, -0.04, 0.04, 0.24], "600 K": [-0.25, -0.13, -0.01, 0.24], "900 K": [-0.4, -0.25, -0.06, 0.23]}, "conductivity_mass_in_electron_masses": {"300 K": [0.47, 0.47, 0.48, 0.53], "600 K": [0.49, 0.49, 0.5, 0.55], "900 K": [0.51, 0.51, 0.52, 0.57]}, "seebeck_mass_in_electron_masses": {"300 K": [1.7, 1.7, 1.7, 0.97], "600 K": [1.5, 1.5, 1.5, 0.96], "900 K": [1.3, 1.3, 1.3, 0.96]}, "highest_power_factor_over_relaxation_time_1e10_W_per_m_K2_s": {"300 K": 19, "600 K": 39, "900 K": 53}, "doping_at_that_power_factor_per_cm3": {"300 K": 1e+20, "600 K": 3e+20, "900 K": 3e+20}, "seebeck_coefficient_at_that_power_factor_microvolt_per_K": {"300 K": -150, "600 K": -167, "900 K": -174}, "gap_of_these_bands_eV": 0.98}, "structure": {"cell": {"a": 13.394, "b": 3.557, "c": 9.2, "beta": 95.42}, "sites": [["As", "4i", 0.1124, 0, 0.4292], ["As", "4i", 0.2965, 0, 0.8665], ["S", "4i", 0.139, 0, 0.9547], ["S", "4i", 0.2621, 0, 0.3308], ["S", "4i", 0.468, 0, 0.7059]], "relaxed_in": "r²SCAN+rVV10", "starting_structure": "a calculated one from the Open Quantum Materials Database"}, "ground_state": {"method": "r²SCAN+rVV10", "program": "dft", "energy_above_hull_meV_per_atom": 61, "magnetic_order": "none"}, "notes_on_the_results": {"notes": ["The undoped crystal's own electrons and holes change the coefficient by 10 μV/K or more up to 10¹⁸ per cm³ at 900 K, and the second set's often at heavier doping and lower temperature too. Those values hang on the gap, and on giving electrons and holes the same relaxation time. r²SCAN usually makes a gap too narrow.", "The bands have a gap of 0.98 eV, against a gap of 0.98 eV without spin–orbit coupling.", "Within 0.3 eV of their bottom, the conduction bands have minima at a point near k = (0.11, 0, 0.37) (2 valleys), at the zone-boundary point k = (1, 0, 0) (one valley, 0.02 eV higher), at the zone-boundary point k = (0, 0, 0.5) (one valley, 0.11 eV higher) and at the zone-boundary point k = (1, 0, −0.5) (one valley, 0.13 eV higher). Here k is in the reciprocal axes of the conventional cell. Valleys with a barrier of under 15 meV between them count as one. Where two bands cross, the interpolation can make the crossing look like a valley.", "The sums count the calculated bands' states within 1.2 eV of the band edges, with BoltzTraP2's limit on the Fermi function's argument (fd._FD_XMAX) set to 60. For the second set, our script finds the mean squared velocity at each energy in bins of 0.005 meV, on up to eight randomly shifted k-meshes.", "BoltzTraP2 interpolated the bands from 2,320 k-points that symmetry leaves distinct, and misses further points near the edges by about 1 meV. The crystal's lattice planes lie up to 9.2 Å apart, so each k-point near a band edge was put on a line of 16 across the zone, at right angles to those planes. As a check, the sums were repeated with lines of half as many, and with a Fourier series that is smoother from one line to the next, each time with other random shifts. That changes the given tables of Seebeck coefficients and conductivities by 3% or less, with a coefficient's size taken as at least 86 μV/K and at most 500.", "The undoped values hang on the gap, and the coefficient above all on the assumption that electrons and holes have the same relaxation time. At 600 K they hold only for a perfect crystal, since a real one's defects can outnumber so few carriers. At 300 K so few carriers cross the gap that they aren't given.", "The values without an axis are for grains of all orientations side by side. In so low a symmetry the axes are the conductivity's principal ones, which are found anew at each doping and temperature. It can conduct under 5% as well along the third as it does at best, so the coefficient there is of little use, and a few carriers of the other sign can set it.", "The remaining notes are on the crystal's structure and ground state.", "The crystal lies 61 meV per atom above another structure of this formula, a measured one (COD 9008211) in space group P2_1/c, whose strongest bonds, judged by their lengths, form layers.", "At its size, the gap in r²SCAN+rVV10 is typically 20 to 40% too narrow, by our tests, and can be under half the real one."]}, "run_times": {"this_property": ["r²SCAN single point, 2 runs (10 atoms): 12 s (60 k-points) and 24 s (180 k-points) on 4 vCPUs (AMD EPYC).", "r²SCAN single point with band energies (10 atoms, 60 k-points, bands at 89 k-points): 7 s on 16 vCPUs (AMD EPYC).", "r²SCAN single point with band energies, 2 runs (10 atoms, 60 k-points): 11 s (bands at 48 k-points) and 14 s (bands at 73 k-points) on 4 vCPUs (AMD EPYC).", "r²SCAN+SOC single point with band energies, 4 runs (10 atoms, 60 k-points): from 18 s (bands at 56 k-points) to 47 s (bands at 244 k-points) on 16 vCPUs (AMD EPYC), summing to 1.9 min.", "r²SCAN+SOC single point with band energies, 7 runs (10 atoms, 60 k-points): from 62 s (bands at 247 k-points) to 6.4 min (bands at 246 k-points) on 16 vCPUs (Intel Xeon), summing to 17 min.", "BoltzTraP2, band interpolation and Boltzmann transport (10 atoms, 9 bands, 2,320 irreducible k-points): 1.7 min on 16 vCPUs (Intel Xeon).", "BoltzTraP2, band interpolation and Boltzmann transport, 2 runs (10 atoms, 9 bands): 60 s (2,320 irreducible k-points) and 63 s (1,412 irreducible k-points) on 4 vCPUs (AMD EPYC).", "BoltzTraP2, band interpolation and search for valleys (10 atoms, 9 bands, 600 irreducible k-points): 22 s on 4 vCPUs (Intel Xeon).", "Together these used 5.6 vCPU-hours."]}}